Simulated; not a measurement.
{"formula": "BaTiO3", "space_group": "Amm2", "property": "point defect", "of": {"defect": "C on O's site", "site": ["O", "4e", 0.5, 0.243, 0.2713]}, "method": {"name": "HSE06 supercell at one k-point, with the atoms relaxed from where r²SCAN left them after a search in PBEsol, and corrected for its size, with r²SCAN's changes of energy in a larger supercell of 130 atoms", "program": "VASP 6.6.1, with our DFT code for the band gap and the permittivities, and pydefect 0.10.1 for the correction", "known_error": "Only two deep acceptors' levels were checked, which were 0.06 and 0.13 eV deeper than measured; those tests had no larger supercell and no relaxation in the hybrid."}, "notes": ["In such a compound of Ti, HSE06's gap may be too wide as well as too narrow, and the levels' depths err with it.", "The remaining notes are on the crystal's structure and ground state.", "The gap in r²SCAN is typically 20 to 30% too narrow, by our tests."], "caution": "Some of these results are doubtful; see the notes after them.", "structure": {"cell": {"a": 3.963, "b": 5.716, "c": 5.749}, "sites": [["Ba", "2a", 0, 0, 0], ["Ti", "2b", 0.5, 0, 0.4844], ["O", "2a", 0, 0, 0.5181], ["O", "4e", 0.5, 0.243, 0.2713]], "relaxed_in": "r²SCAN", "starting_structure": "a measured one from the Crystallography Open Database"}, "values": {"host_band_gap_eV": 3.92, "stable_charges": null, "transition_levels": [{"charges": "+4/-2", "above_valence_band_eV": null, "below_conduction_band_eV": null}]}, "ground_state": {"method": "r²SCAN", "program": "our DFT code", "energy_above_hull_meV_per_atom": 0, "magnetic_order": "none"}, "notes_on_the_results": {"notes": ["By its imaginary polar vibration the perfect crystal would distort at 0 K, and these numbers are for the undistorted form.", "Charges from +4 to −2 were calculated, in a supercell of 60 atoms whose images lie 9.8 Å apart. There, at one mean-value k-point, away from Γ, VASP relaxed 79 defect structures with PBEsol, and then, with r²SCAN, the best at each charge that the defect held. A relaxation stops, often at its first step in the second functional, once it is predicted to gain under 4 meV more in the first or 8 meV in the second, and that gain is counted. One that runs out of steps may have up to 50 meV left. The size correction (after Kumagai and Oba) uses a static permittivity taken as 22 to over 200 by axis. In our DFT code's perturbation theory with r²SCAN a polar vibration is imaginary, at 74i cm⁻¹, so the crystal has no static permittivity of its own, and that vibration is taken as real and very soft. Each of two sites of O had its own search through the charges. The numbers here are for the site O2, on which the defect costs least in r²SCAN, to within 0.05 eV, at a charge of +4.", "VASP then relaxed the perfect cell and seven of the defect's structures in HSE06, on the same lattice. The perfect cell's atoms moved by up to 0.03 Å, which gained 0.11 eV, and the defect's structures were given the same moves beforehand. The valence-band top is the perfect cell's highest level, moved by r²SCAN's step from its k-point to the true top. The gap of 3.92 eV is HSE06's by our DFT code on r²SCAN's structure, plus the 0.17 eV by which relaxing widened it at the cell's k-point.", "The study in r²SCAN has these doubts. The closed shell at a charge of 0 came out unstable beside a stable open one, from whose structure it wasn't started. So a lower form or spin of it may have been missed, and its energy and levels aren't settled. That charge may be the lowest in mid-gap, so the energy there isn't settled. The hybrid started only from its structures, so a level beside a charge of 0 isn't settled here either.", "With r²SCAN, VASP also relaxed the states that are stable or nearly so in a larger supercell, of 130 atoms whose images lie 12.6 Å apart, and corrected them likewise. That changed their energies by −0.28 eV at +4, −0.14 eV at +3, −0.04 eV at +2, +0.04 eV at +1, +0.15 eV at 0, +0.06 eV at −1 and +0.07 eV at −2. HSE06 wasn't run in that cell, and its energies at those charges are given the same changes.", "As the Fermi level rises through the gap, the defect's charge seems to go from +4 to −2. (+4/−2) isn't settled, and came out 2.69 eV above the valence-band top and 1.23 eV below the conduction-band bottom. It takes more than one electron at once (negative U), and there the charge +3 lies 0.72 eV higher, +2 lies 0.23 eV higher, +1 lies 0.26 eV higher, 0 lies 0.63 eV higher and −1 lies 0.18 eV higher.", "Counting from the valence-band top, the study from r²SCAN's energies, in HSE06's gap of 3.75 eV on r²SCAN's structure, has (+4/−1) at 2.53 eV; (−1/−2) at 2.58 eV. Not all of that study's levels are settled.", "At a charge of −2, it has 2 Ti at 1.88 Å, where O had 1 Ti at 1.82 Å. At a charge of +4, it has 2 O at 1.26 to 1.30 Å and 1 Ti at 2.00 Å, where O had 1 Ti at 1.82 Å, and lies 1.0 Å off the site, and one O atom has moved 1.8 Å towards the defect's site.", "At a charge of +2 it can rearrange, but the best such structure that was found misses being stable by 0.23 eV where it comes nearest: it has 1 O at 1.28 Å, where O had 1 Ti at 1.82 Å (of which 1 Ti is now 2.13 Å away), and one O atom has moved 1.4 Å towards the defect's site.", "The defect's own relaxation in HSE06 gained 0.16 eV at +4, 0.14 eV at +3, 0.10 eV at +2, 0.11 eV at +1, 0.09 eV at 0, 0.03 eV at −1 and 0.04 eV at −2.", "The following capture's numbers are only for information, and aren't settled, since one of its two states isn't counted as stable. At a charge of −2 the defect can capture a hole from the valence-band top, which frees 2.51 eV. The atoms then move, by 1.6 amu^½ Å in mass-weighted distance, and give 0.93 eV to phonons, so the emission peaks at 1.58 eV. Of that relaxation, 0.32 eV is the correction for the cell's size, mostly for the ions' polarisation beyond it. The motion and its forces are only those within the cell. By the forces that set off that motion, the phonons' mean energy is 65 meV, and so the Huang–Rhys factor is 14. That makes the band 0.58 eV wide at half its height in the cold, and 0.63 eV at 300 K. The two states' parabolas cross 0.67 eV up, which is the classical barrier to capture without light. Any error in HSE06's gap passes into these energies. This capture is at the level (−1/−2), 2.51 eV above the valence-band top and 1.40 eV below the conduction-band bottom. That isn't among the levels above, since the state at a charge of −1 misses being stable by 0.18 eV where it comes nearest. In that state, with one unpaired electron and 59% of the atoms' spin on one C, it has 2 Ti at 1.99 Å and 4 Ba at 2.84 to 2.91 Å, where O had 1 Ti at 1.82 Å and 4 Ba at 2.79 to 2.89 Å.", "The levels on the other site are only for information, and are from r²SCAN's energies in the first supercell, counted from HSE06's valence-band top. On O1 it costs 0.05 eV less in mid-gap, and has (+4/−1) at 2.50 eV; (−1/−2) at 2.57 eV.", "No charge more positive than +4 was calculated, though it may reach one, so a level may be missing. Only the nearest neighbours are listed, so longer bonds may be left out. An element's sites are numbered in the order in which the structure lists them."]}, "run_times": {"this_property": ["Our DFT code, r²SCAN single point, 2 runs (5 atoms): 5 s (128 k-points) and 9 s (600 k-points) on 4 vCPUs (AMD EPYC).", "Our DFT code, HSE06 single point with band energies (5 atoms, 128 k-points, bands at 1 k-point): 14 s on 16 vCPUs (AMD EPYC).", "Our DFT code, r²SCAN single point with band energies (5 atoms, 250 k-points, bands at 4 k-points): 5 s on 4 vCPUs (AMD EPYC).", "Our DFT code, r²SCAN DFPT Γ-point phonons, permittivity and Born charges with their ground state (5 atoms, 128 k-points, further k-points of its own for the field's response): 18 s on 4 vCPUs (AMD EPYC).", "pydefect, finite-size charge corrections, 86 runs: 2 to 4 s each on 4 vCPUs, summing to 4.3 min.", "Its runs, timed or not, include those on the perfect crystal, and the semilocal search for the defect's structures."]}}